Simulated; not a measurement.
{"formula": "C10H8O2", "space_group": "P-1", "property": "electric field gradients and quadrupole couplings", "method": {"name": "r²SCAN+rVV10", "program": "dft", "known_error": "In our tests on 74 crystals, 83 quadrupole couplings of various elements lay typically 10% from the measured ones, and within 25% four times in five, though small ones can be far off."}, "notes": ["The gradients are for atoms at rest. Vzz is the tensor's principal value of largest size. A coupling is the size of eQVzz/h, for the isotope's tabulated quadrupole moment Q (Stone, IAEA, INDC(NDS)-0833, 2021). A site's number counts its element's sites in the structure's order.", "Our tests had no ²H. Where water or a CH₃, NH₃ or NH₄ group turns, a measured coupling is an average, and can be far smaller.", "The remaining notes are on the crystal's structure and ground state.", "In a crystal of molecules, the gap in r²SCAN+rVV10 was typically 35 to 45% narrower than by G₀W₀ in our tests."], "caution": "Some of these results are doubtful; see the notes after them.", "structure": {"cell": {"a": 6.291, "b": 6.433, "c": 8.75, "alpha": 81.59, "beta": 78, "gamma": 84.79}, "sites": [["C", "2i", 0.0081, 0.4363, 0.1625], ["C", "2i", 0.1493, 0.3138, 0.0364], ["C", "2i", 0.1584, 0.6137, 0.1411], ["C", "2i", 0.2088, 0.4865, 0.897], ["C", "2i", 0.2081, 0.155, 0.5416], ["C", "2i", 0.2713, 0.6421, 0.992], ["C", "2i", 0.2606, 0.0642, 0.6785], ["C", "2i", 0.4114, 0.1844, 0.4151], ["C", "2i", 0.435, 0.7943, 0.4742], ["C", "2i", 0.4947, 0.9749, 0.341], ["H", "2i", 0.0266, 0.6531, 0.7205], ["H", "2i", 0.0454, 0.2063, 0.5236], ["H", "2i", 0.1743, 0.6991, 0.2354], ["H", "2i", 0.1477, 0.029, 0.7892], ["H", "2i", 0.3349, 0.4362, 0.8017], ["H", "2i", 0.3906, 0.7583, 0.9467], ["H", "2i", 0.4041, 0.3192, 0.3247], ["H", "2i", 0.4266, 0.9675, 0.2373], ["O", "2i", 0.2184, 0.1326, 0.0503], ["O", "2i", 0.3105, 0.6596, 0.4826]], "relaxed_in": "r²SCAN+rVV10", "starting_structure": "a measured one from the Crystallography Open Database"}, "values": {"sites": {"C1": {"Vzz_1e21_V_per_m2": 1.01, "asymmetry": 0.99}, "C2": {"Vzz_1e21_V_per_m2": 5.46, "asymmetry": 0.04}, "C3": {"Vzz_1e21_V_per_m2": 2.71, "asymmetry": 0.71}, "C4": {"Vzz_1e21_V_per_m2": 0.92, "asymmetry": 0.91}, "C5": {"Vzz_1e21_V_per_m2": 2.65, "asymmetry": 0.73}, "C6": {"Vzz_1e21_V_per_m2": 2.6, "asymmetry": 0.72}, "C7": {"Vzz_1e21_V_per_m2": 2.64, "asymmetry": 0.73}, "C8": {"Vzz_1e21_V_per_m2": 0.97, "asymmetry": 0.79}, "C9": {"Vzz_1e21_V_per_m2": 5.48, "asymmetry": 0.03}, "C10": {"Vzz_1e21_V_per_m2": 1.09, "asymmetry": 0.98}, "H1": {"Vzz_1e21_V_per_m2": 2.78, "asymmetry": 0.02, "isotope": "2H", "quadrupole_coupling_size_MHz": 0.192, "highest_NQR_line_MHz": 0.145}, "H2": {"Vzz_1e21_V_per_m2": 2.83, "asymmetry": 0.06, "isotope": "2H", "quadrupole_coupling_size_MHz": 0.196, "highest_NQR_line_MHz": 0.15}, "H3": {"Vzz_1e21_V_per_m2": 2.89, "asymmetry": 0.05, "isotope": "2H", "quadrupole_coupling_size_MHz": 0.199, "highest_NQR_line_MHz": 0.152}, "H4": {"Vzz_1e21_V_per_m2": 2.84, "asymmetry": 0.04, "isotope": "2H", "quadrupole_coupling_size_MHz": 0.196, "highest_NQR_line_MHz": 0.149}, "H5": {"Vzz_1e21_V_per_m2": 2.77, "asymmetry": 0.01, "isotope": "2H", "quadrupole_coupling_size_MHz": 0.191, "highest_NQR_line_MHz": 0.144}, "H6": {"Vzz_1e21_V_per_m2": 2.9, "asymmetry": 0.04, "isotope": "2H", "quadrupole_coupling_size_MHz": 0.2, "highest_NQR_line_MHz": 0.152}, "H7": {"Vzz_1e21_V_per_m2": 2.78, "asymmetry": 0.01, "isotope": "2H", "quadrupole_coupling_size_MHz": 0.192, "highest_NQR_line_MHz": 0.144}, "H8": {"Vzz_1e21_V_per_m2": 2.69, "asymmetry": 0.01, "isotope": "2H", "quadrupole_coupling_size_MHz": 0.186, "highest_NQR_line_MHz": 0.14}, "O1": {"Vzz_1e21_V_per_m2": -16.6, "asymmetry": 0.33, "Vzz_axis": "at 90° to its shortest bond (to C)", "isotope": "17O", "quadrupole_coupling_size_MHz": 10.3, "highest_NQR_line_MHz": 3.01}, "O2": {"Vzz_1e21_V_per_m2": -16.4, "asymmetry": 0.32, "Vzz_axis": "at 90° to its shortest bond (to C)", "isotope": "17O", "quadrupole_coupling_size_MHz": 10.2, "highest_NQR_line_MHz": 2.99}}}, "ground_state": {"method": "r²SCAN+rVV10", "program": "dft", "energy_above_hull_meV_per_atom": 319, "magnetic_order": "none"}, "notes_on_the_results": {"notes": ["By Löwdin's projections, O1's p orbital along the axis of Vzz holds 1.82 electrons, and the two across it 1.44 each on average; O2's p orbital along the axis of Vzz holds 1.82 electrons, and the two across it 1.45 each on average. These counts move charge from anions to cations, so they compare only between sites with like neighbours, and to about 0.03 electron. In our tests such counts followed large changes of a gradient, but not always those of about 10%.", "Where the asymmetry is near 1, Vzz's sign and axis say little.", "The remaining notes are on the crystal's structure and ground state.", "Its volume ends 8% smaller than in the measured structure from which it began. The calculation leaves out thermal and zero-point expansion."]}, "run_times": {"this_property": ["r²SCAN+rVV10 single point with electric field gradients (40 atoms, 120 k-points): 10 s on 16 vCPUs (AMD EPYC).", "r²SCAN+rVV10 single point (40 atoms, 120 k-points): 21 s on 16 vCPUs (AMD EPYC).", "Together these used 8.3 vCPU-minutes."]}}